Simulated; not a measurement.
{"formula": "BaZn2Ga", "space_group": "Amm2", "property": "Bader charges", "method": {"name": "r²SCAN, with Bader's analysis of the density", "program": "our DFT code", "known_error": "In our tests on over 100 crystals, our DFT code's and VASP's mean charges of an element differed by 0.01 e in the median, and by about 0.3 e at most, in perchlorates, where our DFT code's match a calculation with all the electrons."}, "notes": ["Sites are numbered by element in the order of the structure's list, and are given only where an element's atoms differ by 0.05 e or more.", "A Bader charge is not an oxidation state: in a salt it's usually smaller, and in an alloy it also counts how the atoms share the space.", "Our own script averages the atoms' charges, and gives any maximum of the density on a bond between two like atoms of a non-metal or metalloid to those atoms.", "Electrons between the atoms, as in an electride, count as an atom's unless the density has a maximum there."], "structure": {"cell": {"a": 7.253, "b": 4.213, "c": 12.481}, "sites": [["Ba", "2a", 0, 0, 0], ["Ba", "2b", 0.5, 0, 0.0834], ["Zn", "2a", 0, 0, 0.275], ["Zn", "2b", 0.5, 0, 0.7998], ["Zn", "4c", 0.181, 0, 0.7247], ["Ga", "4c", 0.3164, 0, 0.3666]], "relaxed_in": "r²SCAN", "starting_structure": "a calculated one from the Alexandria database"}, "values": {"mean_charges_e": {"Ba": 1.17, "Zn": -0.34, "Ga": -0.49}, "charges_of_unlike_sites_e": {"Zn1": -0.28, "Zn2": -0.32, "Zn3": -0.38}, "mean_basin_volumes_Å3": {"Ba": 29.2, "Zn": 20.5, "Ga": 25.1}}, "ground_state": {"method": "r²SCAN", "program": "our DFT code", "energy_above_hull_meV_per_atom": 59, "magnetic_order": "none"}, "run_times": {"this_property": ["Our DFT code, r²SCAN single point with Bader charges (8 atoms, 480 k-points): 52 s on 4 vCPUs (AMD EPYC)."]}}